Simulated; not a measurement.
{"formula": "MnCu4", "space_group": "I4/m", "property": "orbital make-up of the electronic states", "method": {"name": "r²SCAN, with Löwdin's projections of the states", "program": "our DFT code", "known_error": "In our tests on 61 crystals, our DFT code and VASP agreed within 0.05 eV on a centre and 1 point on a share nine times in ten, but another choice of orbitals often changes a share by 10 to 60% of itself, and typically moves a centre by 0.1 eV, or by 0.3 for an early metal's d and 0.7 for a metal's p."}, "notes": ["Our DFT code projects the states on free atoms' orbitals, made orthogonal by Löwdin's method, and our own script averages over energy, so counts and shares are approximate.", "A shell's centre is the mean energy of the middle 80% of its filled states, over all its element's atoms, and its marks are the means around their 10% and 90% points. Its count includes its share of the bonds, so a formally empty shell has one too.", "Energies are from the Fermi level, and states are counted down to −12 eV. A shell may have gaps between its marks, so its centre is a mean and needn't be a level. Weight in a distant band can pull a mark far out, and the centre too.", "Densities of states are of both spins, and are converged to about 5%, except beside narrow peaks and in dips. Those at the Fermi level are averaged over about 0.1 eV, so beside a steep edge they take in its tail.", "The remaining notes are on the crystal's structure and ground state.", "r²SCAN can give a metal moments that are too large, or that the real one lacks, and can choose the wrong order."], "caution": "Some of these results are doubtful; see the notes after them.", "structure": {"cell": {"a": 5.789, "c": 3.593}, "sites": [["Mn", "2a", 0, 0, 0], ["Cu", "8h", 0.1973, 0.4013, 0]], "relaxed_in": "r²SCAN", "starting_structure": "a calculated one from the Alexandria database"}, "values": {"filled_shells": {"Mn 3d": {"electrons_per_atom": 5.6, "centre_eV": -3.12, "lower_mark_eV": -5.0, "upper_mark_eV": -1.3}, "Cu 3d": {"electrons_per_atom": 9.8, "centre_eV": -3.17, "lower_mark_eV": -4.6, "upper_mark_eV": -2.0}}, "states_at_the_fermi_level_per_eV_per_atom": 0.31, "mean_states_per_eV_per_atom_in_ranges_from_the_fermi_level": {"−1.5 to 0 eV": 0.39, "−0.3 to 0 eV": 0.32, "0 to 0.3 eV": 0.28, "0 to 1.5 eV": 0.36}, "shares_at_the_fermi_level_percent": {"Mn 3d": 25, "Cu 3d": 20, "the rest": 55}, "states_at_the_fermi_level_per_eV_per_atom_of_its_element": {"Mn 3d": 0.38, "Cu 3d": 0.078}}, "ground_state": {"method": "r²SCAN", "program": "our DFT code", "energy_above_hull_meV_per_atom": 0, "magnetic_order": "ferromagnetic"}, "notes_on_the_results": {"notes": ["Within 1.5 eV of the Fermi level the density of states, per eV and atom and averaged over about 0.1 eV, is highest (0.63) at +1.45 eV. Within 1.5 eV of the Fermi level it is lowest (0.24) at +0.70 eV.", "The rest of the states lies in shells that aren't named, such as most elements' outer s, or in no orbital, as between the atoms. At the Fermi level it is so large that the named shells are a poor description. Most metals' empty p shells aren't projected on, so their neighbours' counts and shares take in part of that weight."]}, "run_times": {"this_property": ["Our DFT code, r²SCAN single point with density of states (5 atoms, 12×12×12 k-mesh, 21×21×21 k-mesh for the density of states, spin-polarised): 48 s on 16 vCPUs (AMD EPYC)."]}}